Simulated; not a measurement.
{"formula": "Ba4Pt2Br", "space_group": "R-3m", "property": "optical response and colour of a metal", "method": {"name": "r²SCAN+rVV10", "program": "dft", "known_error": "In our tests on 21 metals, its reflectance near 633 nm missed the measured one by 4 percentage points in the median, but by 19 to 28 in copper, TiN and AuAl₂, and in an earlier test by 38 in VN."}, "notes": ["The spectrum is that of independent particles, without local fields or spin–orbit coupling. The free electrons' damping isn't calculated, but taken as 0.1 eV. The transitions between bands are smeared by 0.1 eV, and their lifetimes, which would smooth peaks and dips, are left out.", "A reflectance is a flat surface's at normal incidence, and the colour is that of its mirror reflection in daylight. They and ε are means over polarisations. The film is free-standing and has that mean ε, and the sunlight is AM1.5G. The sphere is far smaller than the wavelength, and a value for a range is a mean over photon energy. The dip is the lowest clear local minimum from 390 to 750 nm, and its place is only rough.", "Local fields would change ε most for light polarised perpendicular to its layers.", "The lowest plasmon is taken as the first energy at which ε₁ rises through zero with an ε₂ under 2, or under 5 if that zero is sharp. The strongest peak of energy loss can lie far higher."], "values": {"unscreened_plasma_energy_of_free_electrons_eV": 2.38, "least_unscreened_plasma_energy_over_polarisations_eV": 1.11, "polarisation_of_plasmon_and_onset": "across c", "lowest_plasmon_eV": 5.24, "interband_onset_eV": null, "reflectance_percent": {"450 nm": 15, "550 nm": 14, "633 nm": 32, "650 nm": 37}, "permittivity_at_633_nm": {"ε1": -0.8, "ε2": 3.5}, "dip_in_reflectance": {"wavelength_nm": 530, "reflectance_percent": 13}, "interband_ε2": {"0.5 eV": 14, "0.75 eV": 16, "1 eV": 15, "1.25 eV": 18, "1.5 eV": 11, "2 eV": 3.2, "3 eV": 3.5, "5 eV": 3.2}, "plasmonic_quality_−ε1/ε2_at_633_nm": 0.23, "colour_CIELAB": {"L*": 49, "a*": 19, "b*": 5, "C*": 20}, "sunlight_absorbed_by_an_opaque_piece_percent": 62, "daylight_through_a_10_nm_film_percent": 74, "width_of_hyperbolic_range_eV": 0.22, "absorption_of_a_small_sphere_in_water_um2_per_um3": {"400 to 700 nm": 20, "700 to 1350 nm": 13}, "mean_interband_ε2_from_800_to_2500_nm": 15}, "structure": {"cell": {"a": 4.516, "c": 46.352}, "sites": [["Ba", "6c", 0, 0, 0.1232], ["Ba", "6c", 0, 0, 0.2837], ["Pt", "6c", 0, 0, 0.4198], ["Br", "3a", 0, 0, 0]], "relaxed_in": "r²SCAN+rVV10", "starting_structure": "a calculated one from the Alexandria database"}, "ground_state": {"method": "r²SCAN+rVV10", "program": "dft", "energy_above_hull_meV_per_atom": 0, "magnetic_order": "none"}, "notes_on_the_results": {"notes": ["The free electrons' plasma energy is 2.38 eV (2.8 across c and 1.1 along c). The plasmon is given for light polarised across c, where the crystal conducts best. That polarisation's ε₁ first rises through zero at 0.79 eV, but with an ε₂ of 8.3 that is too damped to count as a plasmon. The lowest zero that is sharp, or has little loss, is the plasmon at 5.24 eV. By axis, the lowest plasmons are: 5.24 eV (a zero at 0.79 eV is too damped) across c and 5.22 eV (a zero at 0.17 eV is too damped) along c.", "Up to 8 eV, the mean ε₂ of the transitions between bands has local peaks of 18 at 1.2 eV, 8.9 at 3.9 eV, 3.4 at 5.5 eV and 4.3 at 6.8 eV. For light polarised across c, the ε₂ of the transitions between bands is already over 1 at 0.3 eV, the lowest energy that is looked at, so no onset is given. A clear window, in which it stays under 1 just above the plasmon, is looked for only where the plasmon lies under 5 eV.", "At 633 nm, depending on the polarisation, it reflects 31% across c and 34% along c, a contrast of 4 points by the unrounded values.", "Between 0.5 and 5 eV, a small sphere of it in water absorbs with its most prominent peak at 4.98 eV, where its cross-section for each volume is 131 μm² per μm³ and ε is −2.5 + 2.3i for the polarisation that absorbs most. The sphere's plasmon needs ε₁ near −3.5 and a small ε₂.", "From 0.3 eV, the lowest energy that is looked at, to 0.52 eV the crystal is hyperbolic: ε₁ is negative for one polarisation and positive for another, and in both larger in size than ε₂. The loss matters least at 0.30 eV, where ε is −59 + 36i across c and 21 + 12i along c. Its upper end is set by the negative ε₁, and just beyond it ε is −16 + 16i across c."]}, "run_times": {"this_property": ["r²SCAN+rVV10 single point with independent-particle optics (7 atoms, 256 k-points, 144 bands, k·p interpolation between the k-points): 75 s on 4 vCPUs (Intel Xeon)."]}}